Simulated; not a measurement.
{"formula": "Y4RhAl3", "space_group": "Pmm2", "property": "magnetic ground state among collinear orders", "method": {"name": "r²SCAN", "program": "dft", "known_error": "On metals with no moment on V to Ni or in an f shell in our tests, it told rightly whether a magnet has a net moment or is an antiferromagnet in 4 of 7, gave moments to 7 of 18 that have no magnetic order, and made weak magnets' moments several times too large. Its competing phases and elements may have used any of our builds. Put on one zero, their energies agreed within 0.13 meV per atom in nine of ten, but about one magnetic run in fifty ended in another state."}, "notes": ["The moments are spins alone, and a site's is that within a sphere whose radius is about 0.4 of its atom's shortest bond.", "A label such as Y1 counts that element's sites, in the structure's order.", "The polarisation is averaged over about 0.1 eV."], "caution": "Some of these results are doubtful; see the notes after them.", "values": {"magnetic_order": "ferromagnetic", "kind_of_order_is_decided_in_this_method": false, "net_moment_μB_per_formula_unit": 0.55, "magnetisation_T": 0.033, "site_moments_μB": {"Y1": 0.04, "Y2": 0.06, "Y3": 0.07}, "spin_polarisation_at_fermi_level_percent": 7, "list_of_orders": [{"order": "parallel spins", "energy_meV_per_magnetic_atom": 0}, {"order": "no moments", "energy_meV_per_magnetic_atom": 2.6}]}, "structure": {"cell": {"a": 3.901, "b": 4.398, "c": 11.195}, "sites": [["Y", "1a", 0, 0, 0], ["Y", "1b", 0, 0.5, 0.3178], ["Y", "1c", 0.5, 0, 0.5316], ["Y", "1d", 0.5, 0.5, 0.8035], ["Rh", "1a", 0, 0, 0.7269], ["Al", "1b", 0, 0.5, 0.598], ["Al", "1c", 0.5, 0, 0.2301], ["Al", "1d", 0.5, 0.5, 0.0928]], "relaxed_in": "r²SCAN", "starting_structure": "a calculated one from the Alexandria database"}, "ground_state": {"method": "r²SCAN", "program": "dft", "energy_above_hull_meV_per_atom": 57}, "notes_on_the_results": {"notes": ["By their coarse meshes of k-points, the list's energies can be several meV off.", "The magnetic order is undecided, since a rougher run with opposed spins, which are slight within the atomic spheres, ended near or below parallel spins and wasn't followed up. The values are for the lowest of the other states. DFT often gives a metal weak moments that the real one lacks, so this one's may not be real.", "No state is clearly lower than this one, of those found from seven collinear starts. The list's distances and energies, per magnetic atom, are from rougher runs with fewer k-points, on the structure relaxed from parallel spins. With the full k-points, and relaxed only where that promised a gain, the best other state lies 4.1 meV per magnetic atom higher. One rougher run, whose opposed spins are slight within the atomic spheres, ended 0.7 meV per magnetic atom above parallel spins, and isn't counted among the other states. So parallel spins may lead by less or not at all. The atoms that count as magnetic here are 3/4 of the Y."]}}